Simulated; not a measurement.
{"material": "amorphous SiO₂/largely crystalline HfO₂ with an oxide layer of 50% In and 50% Sn", "family": "dipole layers between amorphous silica and largely crystalline hafnia", "design": {"dopant": "Sn", "codopant": "In", "share": 50}, "added_cations_1e14_per_cm2": {"In": 3.63, "Sn": 3.63}, "method": "Learned potentials made this structure. NEP89 quenched the two films, and PET-MAD relaxed them, and then, with every mass set to 25 u, melted the middle of the stack at 5000 K, held it at 3200 K for 4.5 ps, cooled it to 1400 K in 9 ps and then to 100 K, and relaxed it. r²SCAN at 500 eV (PAW, Γ point, dipole correction) then relaxed it for up to 12 steps, towards 0.12 eV/Å. Atoms tagged 0 stayed where the potentials put them, and those tagged 2 moved as one body. The undoped stacks' and crystalline oxides' values were calculated beforehand in the DFT code, with the same PAW files. A threshold shift is the vacuum step of a blank, which is the same stack with a layer of HfO₂, less this stack's.", "check_against_measurements": "This method missed its check: for six elements, differences between mean shifts were 0.32 V off, where 0.25 was allowed and predicting no change gives 0.44. That supports a large change's direction, and not its size. The other quantities are unchecked. No measured shift was compared for In. No measured shift was compared for Sn.", "limits": "There is no silicon channel, gate metal or fixed charge, and the layer was put at the interface by hand. The potentials have no explicit long-range electrostatics. PET-MAD's energies favour large dipoles more than r²SCAN's do, so it probably exaggerates differences between layers. The slab's free faces can set its gap. The melt's height is fixed by an assumed volume for each oxide, which the added thickness mostly repeats.", "note": "This is one small glass. Its step scatters from glass to glass by 0.6 to 1.2 V, depending on the layer, so only the mean of many is a prediction. A state's shares are as the DFT code divides it among the atoms, and another division would give other shares.", "zero_of_the_shifts": "The blank only adds HfO₂ to HfO₂, which should shift nothing, yet its vacuum step lies 0.26 ± 0.05 V from that of the stack with no layer, for an unknown cause. So the zero of these shifts is unsure by about that much, and those from the blank were mostly more negative than the measured ones. This layer's mean shift is negative from the blank and positive from the stack with no layer, so the calculation doesn't show which way it moves a threshold.", "threshold_shift_of_all_cells_V": {"mean": -0.106, "standard_error": 0.069, "cells": 125, "mean_from_the_stack_with_no_layer": 0.149}, "r2SCAN": {"vacuum_step_hafnia_less_silica_eV": -2.162, "slab_gap_eV": 2.823, "highest_filled_state_shares": {"O": 0.96, "Si": 0.03, "Hf": 0.0, "Sn": 0.0, "In": 0.0}, "lowest_empty_state_shares": {"O": 0.57, "Si": 0.02, "Hf": 0.03, "Sn": 0.18, "In": 0.19}, "threshold_shift_V": 1.186, "largest_force_left_eV_per_angstrom": 0.058, "dopants": {"In": {"effective_coordination_number": 4.53, "oxygen_bond_angstrom": 2.125, "share_of_its_oxygens_on_Si": 0.44, "share_of_its_oxygens_on_Hf": 0.56}, "Sn": {"effective_coordination_number": 5.13, "oxygen_bond_angstrom": 2.051, "share_of_its_oxygens_on_Si": 0.25, "share_of_its_oxygens_on_Hf": 0.56}}, "Si_O_Si_bridges": 43, "oxygens_on_one_Si": 11, "O_O_bonds": 0}, "structure_from_the_learned_potentials": {"cell_angstrom": [10.5, 10.5, 29.0], "elements": "O O O O O O Si O Si Si Si O O O O O Si Si Si O O O O O O Si Si Si O O O Si O O O O Si O O O O Si O O O O Si Si O O Si Si O O Si O O O O O Si Si Si Si O O O Si O O O Si O O Hf O O Hf O Hf O O O Hf O Hf O O O O Hf O Hf Hf Hf Hf O O O O O O Hf O O O Hf O Hf O O O O Hf O O Hf Hf O O O Hf O O Hf O Hf O O O Hf Hf O O O Hf Hf O O O O Hf O O Sn O In O In Sn O O O O Sn O O O O In O O Sn In O O", "tags": "1011100110110100010100100110001000010111100100001000111100111110010101012111221222212211122121112112112221111211222212122112211221112212211122211111111111111111111111", "positions_angstrom": [[7.85, 2.334, 10.015], [5.072, 6.774, 6.326], [4.396, 7.37, 9.642], [0.092, 2.941, 11.389], [0.665, 6.515, 18.358], [7.881, 7.636, 5.989], [1.552, 8.604, 6.331], [6.004, 1.028, 11.474], [4.427, 5.716, 9.498], [4.148, 9.952, 6.164], [7.935, 9.281, 10.342], [2.695, 7.356, 11.938], [2.979, 3.093, 6.233], [3.791, 2.468, 11.828], [3.766, 5.393, 8.056], [9.77, 1.144, 8.421], [4.413, 2.364, 6.465], [6.485, 10.05, 15.952], [8.202, 1.289, 8.824], [3.895, 4.77, 10.678], [1.189, 4.68, 7.815], [5.832, 3.13, 6.157], [9.258, 8.454, 9.951], [2.469, 7.542, 7.196], [9.342, 5.638, 5.268], [1.324, 6.82, 11.271], [4.392, 1.01, 11.512], [9.357, 4.074, 5.714], [6.7, 7.83, 8.18], [0.802, 9.751, 7.195], [1.227, 6.627, 9.652], [0.252, 5.694, 8.676], [4.373, 0.968, 5.616], [9.897, 6.681, 7.676], [2.63, 5.498, 5.733], [8.671, 4.825, 12.053], [3.447, 0.871, 8.618], [8.742, 10.091, 11.548], [0.719, 9.998, 9.859], [6.149, 3.592, 11.699], [9.384, 1.551, 16.644], [7.42, 2.819, 6.437], [1.883, 1.278, 8.435], [4.281, 4.527, 13.338], [0.444, 3.66, 5.627], [4.423, 2.023, 8.053], [1.805, 4.212, 6.358], [0.62, 0.262, 8.434], [5.296, 10.033, 14.875], [3.784, 10.035, 7.756], [9.432, 7.019, 6.136], [6.34, 7.835, 6.603], [3.864, 0.051, 12.739], [9.848, 4.848, 9.713], [6.042, 7.376, 9.576], [0.359, 8.084, 11.835], [8.34, 2.939, 5.028], [7.462, 1.465, 7.37], [6.684, 8.318, 10.716], [3.764, 0.462, 10.152], [4.552, 3.905, 11.89], [10.069, 4.481, 11.286], [3.884, 0.182, 14.44], [3.541, 6.37, 6.781], [8.438, 3.956, 7.113], [7.513, 10.381, 9.252], [2.795, 9.296, 5.459], [7.086, 2.266, 11.466], [5.598, 9.187, 6.039], [6.089, 5.725, 9.594], [0.24, 7.899, 5.592], [10.229, 9.409, 11.037], [7.761, 3.079, 21.953], [6.239, 3.274, 18.089], [2.166, 6.506, 19.834], [6.454, 0.98, 16.777], [7.76, 10.08, 21.954], [3.922, 1.326, 22.45], [0.858, 10.134, 18.213], [1.257, 6.574, 23.546], [7.804, 1.328, 23.911], [10.289, 6.576, 22.152], [10.288, 3.076, 22.154], [7.32, 3.122, 19.951], [2.552, 4.825, 23.922], [1.257, 3.074, 23.546], [8.907, 8.287, 20.293], [8.119, 2.068, 12.692], [8.919, 1.245, 20.382], [7.804, 4.827, 23.909], [6.512, 3.074, 23.54], [9.98, 8.359, 16.468], [9.174, 4.826, 22.438], [2.289, 3.03, 19.81], [4.79, 4.86, 18.424], [7.593, 10.064, 19.928], [0.111, 1.325, 23.966], [1.064, 4.668, 19.952], [7.879, 6.416, 14.588], [5.365, 1.324, 23.972], [1.194, 8.358, 19.993], [3.87, 10.015, 18.259], [1.258, 10.074, 23.546], [0.11, 4.826, 23.968], [2.511, 6.578, 21.964], [3.493, 6.616, 18.306], [10.195, 8.344, 18.573], [8.738, 2.984, 18.58], [7.64, 2.745, 16.735], [10.287, 10.075, 22.155], [3.594, 3.037, 18.276], [3.639, 1.297, 20.307], [5.035, 10.075, 22.159], [6.511, 6.574, 23.539], [2.552, 1.328, 23.923], [5.364, 8.324, 23.971], [4.818, 8.171, 18.511], [9.174, 1.325, 22.438], [1.143, 1.336, 20.057], [2.509, 3.08, 21.963], [7.762, 6.579, 21.953], [7.415, 6.574, 19.806], [3.576, 4.824, 20.24], [2.552, 8.327, 23.92], [3.924, 8.325, 22.449], [6.344, 8.47, 19.834], [3.811, 3.719, 15.074], [5.364, 4.825, 23.971], [7.804, 8.326, 23.908], [0.775, 2.945, 17.993], [2.364, 10.09, 19.782], [10.116, 1.252, 18.718], [0.11, 8.324, 23.968], [5.035, 3.075, 22.159], [7.906, 9.7, 15.266], [6.511, 10.074, 23.54], [9.175, 8.325, 22.438], [8.826, 4.948, 20.192], [6.423, 1.226, 19.763], [6.264, 4.82, 20.096], [5.036, 6.574, 22.157], [3.922, 4.824, 22.45], [2.509, 10.081, 21.964], [7.1, 3.496, 15.039], [10.093, 1.72, 12.829], [0.428, 1.184, 14.654], [2.12, 9.092, 12.848], [1.945, 3.948, 15.441], [9.914, 10.209, 15.702], [0.321, 2.99, 15.871], [0.511, 10.461, 12.293], [6.248, 8.781, 16.975], [3.684, 8.33, 20.277], [0.745, 5.447, 11.905], [10.061, 4.8, 18.506], [9.382, 4.352, 16.583], [8.814, 10.072, 18.375], [4.664, 4.753, 16.441], [8.63, 6.765, 18.168], [4.843, 1.383, 18.399], [2.635, 9.7, 14.742], [9.931, 3.45, 14.109], [8.318, 4.638, 13.971], [8.008, 7.504, 16.25], [3.874, 1.704, 14.966], [6.032, 6.496, 18.27]]}, "structure_after_r2SCAN": {"cell_angstrom": [10.5, 10.5, 29.0], "elements": "O O O O O O Si O Si Si Si O O O O O Si Si Si O O O O O O Si Si Si O O O Si O O O O Si O O O O Si O O O O Si Si O O Si Si O O Si O O O O O Si Si Si Si O O O Si O O O Si O O Hf O O Hf O Hf O O O Hf O Hf O O O O Hf O Hf Hf Hf Hf O O O O O O Hf O O O Hf O Hf O O O O Hf O O Hf Hf O O O Hf O O Hf O Hf O O O Hf Hf O O O Hf Hf O O O O Hf O O Sn O In O In Sn O O O O Sn O O O O In O O Sn In O O", "tags": "1011100110110100010100100110001000010111100100001000111100111110010101012111221222212211122121112112112221111211222212122112211221112212211122211111111111111111111111", "positions_angstrom": [[7.825, 2.36, 9.984], [5.072, 6.774, 6.326], [4.395, 7.371, 9.651], [0.073, 2.789, 11.338], [0.607, 6.017, 18.386], [7.881, 7.636, 5.989], [1.552, 8.604, 6.331], [6.002, 1.025, 11.424], [4.43, 5.716, 9.501], [4.148, 9.952, 6.164], [7.946, 9.28, 10.378], [2.698, 7.229, 11.939], [2.979, 3.093, 6.233], [3.794, 2.426, 11.86], [3.766, 5.393, 8.056], [9.77, 1.144, 8.421], [4.413, 2.364, 6.465], [6.467, 9.624, 15.94], [8.202, 1.289, 8.824], [3.899, 4.755, 10.682], [1.189, 4.68, 7.815], [5.832, 3.13, 6.157], [9.233, 8.409, 9.979], [2.469, 7.542, 7.196], [9.342, 5.638, 5.268], [1.318, 6.709, 11.279], [4.392, 0.975, 11.503], [9.357, 4.074, 5.714], [6.7, 7.83, 8.18], [0.802, 9.751, 7.195], [1.222, 6.601, 9.657], [0.252, 5.694, 8.676], [4.373, 0.968, 5.616], [9.897, 6.681, 7.676], [2.63, 5.498, 5.733], [8.705, 4.674, 12.017], [3.447, 0.871, 8.618], [8.825, 10.085, 11.568], [0.718, 9.911, 9.798], [6.129, 3.595, 11.728], [9.391, 1.115, 16.639], [7.42, 2.819, 6.437], [1.883, 1.278, 8.435], [4.243, 4.46, 13.378], [0.444, 3.66, 5.627], [4.423, 2.023, 8.053], [1.805, 4.212, 6.358], [0.62, 0.262, 8.434], [5.344, 9.719, 14.792], [3.784, 10.035, 7.756], [9.432, 7.019, 6.136], [6.34, 7.835, 6.603], [3.93, -0.05, 12.697], [9.87, 4.792, 9.69], [6.041, 7.384, 9.581], [0.359, 7.984, 11.822], [8.34, 2.939, 5.028], [7.462, 1.465, 7.37], [6.68, 8.33, 10.729], [3.747, 0.452, 10.146], [4.519, 3.89, 11.913], [10.093, 4.349, 11.241], [3.977, -0.024, 14.397], [3.541, 6.37, 6.781], [8.438, 3.956, 7.113], [7.538, 10.387, 9.294], [2.795, 9.296, 5.459], [7.05, 2.281, 11.416], [5.598, 9.187, 6.039], [6.09, 5.732, 9.609], [0.24, 7.899, 5.592], [10.278, 9.318, 11.0], [7.743, 2.599, 21.95], [6.254, 2.865, 18.082], [2.142, 6.046, 19.84], [6.466, 0.539, 16.792], [7.742, 9.6, 21.951], [3.904, 0.845, 22.448], [0.863, 9.676, 18.208], [1.239, 6.094, 23.543], [7.787, 0.847, 23.908], [10.271, 6.096, 22.149], [10.27, 2.596, 22.151], [7.295, 2.682, 19.953], [2.534, 4.345, 23.919], [1.239, 2.594, 23.543], [8.894, 7.829, 20.293], [8.082, 2.072, 12.655], [8.93, 0.741, 20.382], [7.786, 4.347, 23.906], [6.494, 2.594, 23.537], [10.009, 7.946, 16.432], [9.156, 4.346, 22.435], [2.299, 2.554, 19.817], [4.777, 4.416, 18.451], [7.59, 9.612, 19.923], [0.093, 0.845, 23.964], [1.062, 4.187, 19.987], [7.86, 5.975, 14.567], [5.347, 0.844, 23.969], [1.173, 7.89, 19.97], [3.844, 9.559, 18.262], [1.24, 9.594, 23.544], [0.092, 4.346, 23.965], [2.493, 6.098, 21.962], [3.458, 6.154, 18.318], [10.172, 7.882, 18.541], [8.736, 2.489, 18.61], [7.643, 2.328, 16.74], [10.269, 9.594, 22.152], [3.611, 2.574, 18.29], [3.635, 0.826, 20.304], [5.017, 9.595, 22.156], [6.493, 6.094, 23.537], [2.534, 0.848, 23.92], [5.346, 7.844, 23.968], [4.798, 7.712, 18.5], [9.157, 0.845, 22.436], [1.138, 0.874, 20.052], [2.492, 2.599, 21.96], [7.744, 6.099, 21.95], [7.411, 6.153, 19.789], [3.564, 4.354, 20.248], [2.534, 7.847, 23.917], [3.906, 7.844, 22.446], [6.325, 8.037, 19.814], [3.796, 3.467, 15.041], [5.346, 4.345, 23.968], [7.786, 7.846, 23.905], [0.775, 2.488, 17.993], [2.348, 9.62, 19.774], [10.115, 0.778, 18.713], [0.092, 7.844, 23.965], [5.017, 2.595, 22.156], [7.899, 9.244, 15.284], [6.494, 9.594, 23.538], [9.157, 7.845, 22.435], [8.813, 4.499, 20.157], [6.42, 0.776, 19.739], [6.256, 4.376, 20.112], [5.018, 6.094, 22.154], [3.904, 4.344, 22.447], [2.492, 9.601, 21.961], [7.118, 3.098, 15.057], [10.056, 1.518, 12.744], [0.309, 0.833, 14.575], [2.17, 9.005, 12.778], [1.926, 3.526, 15.476], [9.91, 9.8, 15.657], [0.282, 2.588, 15.847], [0.631, 10.368, 12.185], [6.155, 8.346, 16.922], [3.662, 7.856, 20.274], [0.773, 5.308, 11.874], [10.087, 4.269, 18.538], [9.363, 3.907, 16.644], [8.803, 9.611, 18.356], [4.648, 4.376, 16.465], [8.567, 6.443, 18.133], [4.845, 0.914, 18.368], [2.68, 9.564, 14.682], [9.958, 3.173, 14.091], [8.245, 4.216, 13.864], [8.019, 7.098, 16.191], [4.035, 1.478, 14.96], [6.008, 6.048, 18.291]]}, "run_times": ["melt and quench of 2 cells with the learned potential PET-MAD, 64 runs (166 atoms): 2,500 to 6,075 s each on 4 vCPUs (AMD EPYC, Intel Xeon).", "r²SCAN relaxation, 127 runs (166 atoms): 131 to 1,155 s each on 16 vCPUs (AMD EPYC, Intel Xeon).", "HSE06 single point, 4 runs (166 atoms): 437 to 1,219 s each on 16 vCPUs (AMD EPYC, Intel Xeon)."]}